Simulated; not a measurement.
{"formula": "PuI3Br", "space_group": "Imma", "property": "relaxed structure and formation energy", "method": {"name": "r²SCAN+rVV10", "program": "dft", "known_error": "On compounds of Pa to Cm in our tests, with or without rVV10, it missed over 50 measured formation enthalpies by 0.07 to 0.08 eV per atom and 147 volumes by 2.2% on average."}, "notes": ["A learned potential took the relaxation's first steps, and DFT finished it. No distortion of lower symmetry was looked for, except any that an order of spins or orbitals brings, so the crystal may be unstable against one.", "The values with spin–orbit coupling rest on a further run, with no atom moved and the spins started along c. All the others leave it out. With Pa to Cm we haven't tested the coupling's effect on the formation energy against measurement, and it can differ much between functionals and between programs.", "The hull is built from a list of measured and predicted phases of these elements, in the same method. Most of those were relaxed by a learned potential and then loosely by DFT, which in a few left the potential's cell as it was.", "In our tests the cohesive energies of Th to Cm missed by up to 1 eV per atom.", "The density takes Pu's mass number as 244.", "A label such as I1 counts that element's sites, in the structure's order.", "Our list of phases has no other structure of this formula, so none was compared.", "A partly filled 5f shell has several states in r²SCAN, and a calculation can end in one that is up to 0.1 eV per atom above the lowest, with another gap and another ranking of the magnetic orders.", "The moments on plutonium are the spins alone, without the orbital moment, which opposes the spin and is usually as large or larger. The real moments on plutonium, and their order, may be quite different, or they may vanish.", "Plutonium has no stable isotope, so this crystal is radioactive.", "Its gap is called direct or indirect in the zone of the magnetic cell, which is twice as large as the crystal's primitive cell and folds its bands. r²SCAN puts the filled 5f levels of plutonium too high and the empty ones too low, so the real gap may be much wider than r²SCAN's, as it was by 1.5 to 2 eV in our tests of three dioxides.", "r²SCAN+rVV10 can choose the wrong magnetic order, or give one to a crystal that really has none."], "caution": "Some of these results are doubtful; see the notes after them.", "structure": {"cell": {"a": 8.793, "b": 9.758, "c": 9.775}, "sites": [["Pu", "4c", 0.25, 0.25, 0.25], ["I", "4e", 0, 0.25, 0.0336], ["I", "8g", 0.25, 0.5472, 0.25], ["Br", "4e", 0, 0.25, 0.4358]], "relaxed_in": "r²SCAN+rVV10", "before_relaxation": {"source": "a calculated one from the Alexandria database", "space_group": "Imma", "cell": {"a": 8.725, "b": 10.078, "c": 10.977}, "sites": [["Pu", "4c", 0.25, 0.25, 0.25], ["I", "4e", 0, 0.25, 0.0526], ["I", "8g", 0.25, 0.5392, 0.25], ["Br", "4e", 0, 0.25, 0.4177]]}}, "values": {"formation_energy_eV_per_atom": -1.183, "energy_above_hull_meV_per_atom": 87, "cohesive_energy_eV_per_atom": 3.09, "band_gap_eV": 0.31, "gap_is_direct": false, "least_direct_gap_eV": 0.38, "density_g_per_cm3": 5.58, "volume_Å3_per_atom": 41.94, "magnetic_order": "antiferromagnetic", "kind_of_order_is_decided_in_this_method": true, "net_moment_μB_per_formula_unit": 0.0, "formation_energy_with_spin_orbit_eV_per_atom": -1.192, "band_gap_with_spin_orbit_eV": 0.34, "dimensions_of_bonding": 1, "is_polar": false, "nearest_neighbours_Å": {"Pu–Br": 2.85, "Pu–I": 2.9}, "neighbours": {"Pu": "2 Br at 2.85 Å and 4 I (2 at 2.90 and 2 at 3.05 Å) [PuBr₂I₄ octahedron, angles 83 to 97°]", "I1": "2 Pu at 3.05 Å (92° apart)", "I2": "1 Pu at 2.90 Å", "Br": "2 Pu at 2.85 Å (101° apart)"}, "lowest_mixture_of_other_formulas": [{"formula": "PuI3", "space_group": "Cmcm", "share_of_atoms": 0.533, "formation_energy_eV_per_atom": -1.414, "structure_is_from": "the Materials Project"}, {"formula": "PuBr3", "space_group": "C2/m", "share_of_atoms": 0.267, "formation_energy_eV_per_atom": -1.936, "structure_is_from": "the Materials Project"}, {"formula": "I2", "share_of_atoms": 0.2}], "energy_above_that_mixture_meV_per_atom": 87}, "notes_on_the_results": {"notes": ["Through its 4 I and 2 Br, Pu shares edges with 2 Pu.", "The strongest bonds, judged by their lengths, form chains, and the shortest contact between those is I–I at 3.96 Å.", "The formation energy is relative to distorted δ-Pu (not its usual form, antiferromagnetic in r²SCAN+rVV10, unlike the real metal), solid I₂ and solid Br₂.", "Spin–orbit coupling changes the gap by at most a third, and on average narrows the direct gaps by under a third of the least one, so the bands are taken not to be inverted by it. Its band edges weren't searched for again with spin–orbit coupling, so its gap with that may be too wide."]}, "run_times": {"relaxation_and_ground_state": ["The learned potential PET-OMat, first guess at the structure, which DFT may not use (10 atoms): 10 s on 4 vCPUs (AMD EPYC).", "r²SCAN+rVV10 single point, 3 runs (10 atoms, spin-polarised): from 5.0 min (45 k-points, light settings) to 7.7 min (3×3×3 k-mesh) on 4 vCPUs (Intel Xeon), summing to 18 min.", "r²SCAN+rVV10 single point, 14 runs (spin-polarised): from 41 s (10 atoms, 72 k-points, light settings) to 2.6 min (20 atoms, 36 k-points, light settings) on 16 vCPUs (Intel Xeon), summing to 18 min.", "r²SCAN+rVV10 relaxation, 4 runs (spin-polarised): from 2.5 min (10 atoms, 96 k-points, 2 steps) to 5.8 min (20 atoms, 48 k-points, 4 steps) on 16 vCPUs (Intel Xeon), summing to 18 min.", "r²SCAN+rVV10 single point with band energies, 3 runs (20 atoms, spin-polarised): from 87 s (18 k-points, bands at 9 k-points) to 3.2 min (48 k-points, bands at 42 k-points) on 16 vCPUs (Intel Xeon), summing to 7.1 min.", "r²SCAN+rVV10+SOC single point with band energies (20 atoms, 18 k-points, bands at 9 k-points): 14 min on 16 vCPUs (Intel Xeon).", "Together these used 17 vCPU-hours."]}}